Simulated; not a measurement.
{"guest": "Ir", "face": "RhAl(110)", "about": "Ir in place of Al, from the face inwards. That bears on whether it gathers at the face of a growing film of RhAl, or is buried in it. The face was cut from the crystal with a = 2.99 Å, with Al and Rh outermost.", "method": "Plane-wave PAW DFT in VASP 6.6.1, with its usual datasets at 450 eV. rev-vdW-DF2 made the structures, from the proposals of the learned potential PET-MAD. RPBE, BEEF-vdW and r²SCAN+rVV10 are single points on those, with all lengths scaled to each one's own lattice. The face is an ideal one, in a small cell with no other defect, and energies are electronic unless they say otherwise. The slab is Al36Rh36, 10.7 Å thick with its lowest 24 atoms held, in a cell of 0.76 nm² by 24.1 Å. Its k-mesh is 3×3 for structures and 4×4 shifted for energies, which are extrapolated from a Gaussian smearing of 0.2 eV, and have a dipole correction. The slab's runs have no spin, and each state was tested for a magnet from one start in rev-vdW-DF2. Against rev-vdW-DF2's, lengths are +1.1% in RPBE, +0.7% in BEEF-vdW, -0.5% in r²SCAN+rVV10. The guest is counted from solid Ir, and the atom that it replaces from solid Al, which needn't be in equilibrium with this compound.", "search": "One Al atom was replaced in each of 3 of its planes. At each site, PET-MAD relaxed 32 starts up to 1.5 Å off the site, and DFT the lowest one or two that stayed within 2.4 Å of it and left the other atoms on theirs. Any structure in which whole planes of the film had slid was set aside, even if lower, since these values are for the unfaulted film. The guest may be lower between the atoms, on top of the face, or where a neighbour has filled the site, none of which is sought here, and nor is any barrier.", "known_errors": ["Our check against measurements, mostly quoted ones, had only lone atoms in pure metals, with no halogen and only two on a lattice site. It added the interstitials' zero-point energies. For the deepest H's energy against the enthalpy of solution in the bulk, in 14 cases (H), rev-vdW-DF2 was off by a mean 0.11 eV (24% of their mean size), and by 21% in the changes between them, which met our mark. The first figure is 42% in RPBE, 52% in BEEF-vdW and 23% in r²SCAN+rVV10. For the face's state against the deepest, beside the enthalpy of segregation, in 15 cases (C, S, Si and H), rev-vdW-DF2 was off by a mean 0.29 eV (23% of their mean size), and by 56% in the changes between them, which missed our mark. The first figure is 25% in RPBE, 25% in BEEF-vdW and 30% in r²SCAN+rVV10. Those on a lattice site were off by 0.70 eV (50%) and 0.75 eV (79%), against measurements that we had marked beforehand as weak.", "In random samples, the differences between a case's states and tops moved by a mean 0.01 eV (1% of their mean size) and at most 0.10 eV, in 174 cases, with two more k-points each way in rev-vdW-DF2. Lone atoms' formation energies then moved by a mean 0.01 eV (1% of their mean size) and at most 0.14 eV, in 171 cases. The Bader charges' grid wasn't tested.", "Our DFT code, a second code with its own datasets, differed on the energies between states and tops by a mean 0.02 eV (1% of their mean size) and at most 0.14 eV, in 122 cases, and in r²SCAN+rVV10 by a mean 0.02 eV (1% of their mean size) and at most 0.15 eV, in 122 cases. It didn't repeat the formation energies.", "On lattice sites, a larger slab moved those differences in rev-vdW-DF2 by a mean 0.11 eV (13% of their mean size) and at most 0.53 eV, in 18 cases, and the formation energies by a mean 0.09 eV (5% of their mean size) and at most 0.59 eV, in 20 cases.", "Between the atoms, a larger slab moved those differences in rev-vdW-DF2 by a mean 0.08 eV (4% of their mean size) and at most 0.37 eV, in 9 cases, and the formation energies by a mean 0.05 eV (4% of their mean size) and at most 0.20 eV, in 9 cases.", "With three times the starts, on the same potential, 1 of 119 states and 1 of 15 tops were new or over 0.05 eV lower."], "sites": [{"site_under_the_outermost_atoms_Å": 0.0, "the_guest_lies": "in the site", "formation_energy_eV": {"rev-vdW-DF2": 3.03, "RPBE": 2.76, "BEEF-vdW": 2.79, "r²SCAN+rVV10": 3.17, "range": "0.41 eV, 14% of their mean size", "signs": "agree"}, "energy_over_that_at_4.3_Å_eV": {"rev-vdW-DF2": -0.63, "RPBE": -0.75, "BEEF-vdW": -0.73, "r²SCAN+rVV10": -0.8, "range": "0.17 eV, 23% of their mean size", "signs": "agree"}, "in_rev-vdW-DF2": {"move_off_the_site_Å": 0.01, "height_over_the_clean_face's_outermost_atoms_Å": -0.01, "nearest_neighbours_Å": {"Rh": [2.64, 2.64, 2.66, 2.66, 2.7, 2.7], "Al": [2.81, 2.81, 3.04, 3.04]}, "bader_charge_e": -0.6, "largest_move_of_a_film_atom_Å": 0.18, "it_and_its_neighbours_Å": "Ir 0.00 0.00 -0.01; Rh 2.56 -0.65 -0.19; Rh -2.56 0.65 -0.19; Rh 1.59 2.12 -0.19; Rh -1.59 -2.12 -0.19; Rh -0.49 1.39 -2.27; Rh 0.49 -1.39 -2.27; Al -0.94 2.64 0.01; Al 0.94 -2.65 0.01; Al 2.00 0.71 -2.19; Al -2.00 -0.71 -2.19"}}, {"site_under_the_outermost_atoms_Å": 2.2, "the_guest_lies": "in the site", "formation_energy_eV": {"rev-vdW-DF2": 3.45, "RPBE": 3.3, "BEEF-vdW": 3.33, "r²SCAN+rVV10": 3.73, "range": "0.43 eV, 12% of their mean size", "signs": "agree"}, "energy_over_that_at_4.3_Å_eV": {"rev-vdW-DF2": -0.21, "RPBE": -0.21, "BEEF-vdW": -0.2, "r²SCAN+rVV10": -0.24, "range": "0.04 eV, 19% of their mean size", "signs": "agree"}, "in_rev-vdW-DF2": {"move_off_the_site_Å": 0.07, "height_over_the_clean_face's_outermost_atoms_Å": -2.11, "nearest_neighbours_Å": {"Rh": [2.58, 2.58, 2.64, 2.64, 2.64, 2.64, 2.7, 2.7], "Al": [2.9, 2.9, 2.96, 2.96, 3.0, 3.0]}, "bader_charge_e": -0.51, "largest_move_of_a_film_atom_Å": 0.14, "it_and_its_neighbours_Å": "Ir 0.00 0.00 -2.11; Rh -0.53 1.50 -0.08; Rh 0.53 -1.50 -0.08; Rh -1.50 -2.16 -2.25; Rh 1.50 2.16 -2.25; Rh 2.53 -0.74 -2.24; Rh -2.53 0.74 -2.24; Rh 0.51 -1.43 -4.35; Rh -0.51 1.43 -4.35; Al -1.94 -0.68 -0.07; Al 1.94 0.68 -0.07; Al 0.98 -2.79 -2.17; Al -0.98 2.79 -2.17; Al 1.96 0.69 -4.27; Al -1.96 -0.69 -4.27"}}, {"site_under_the_outermost_atoms_Å": 4.3, "the_guest_lies": "in the site", "formation_energy_eV": {"rev-vdW-DF2": 3.66, "RPBE": 3.51, "BEEF-vdW": 3.52, "r²SCAN+rVV10": 3.97, "range": "0.46 eV, 13% of their mean size", "signs": "agree"}, "in_rev-vdW-DF2": {"move_off_the_site_Å": 0.04, "height_over_the_clean_face's_outermost_atoms_Å": -4.28, "nearest_neighbours_Å": {"Rh": [2.61, 2.61, 2.64, 2.65, 2.65, 2.65, 2.67, 2.67], "Al": [2.94, 2.94, 2.94, 2.94, 2.97, 2.97]}, "bader_charge_e": -0.57, "largest_move_of_a_film_atom_Å": 0.1, "it_and_its_neighbours_Å": "Ir 0.00 0.00 -4.28; Rh -0.51 1.45 -2.17; Rh 0.51 -1.45 -2.16; Rh 2.54 -0.73 -4.32; Rh -2.54 0.73 -4.32; Rh -1.53 -2.16 -4.32; Rh 1.52 2.16 -4.32; Rh 0.51 -1.44 -6.46; Rh -0.51 1.44 -6.46; Al 1.96 0.69 -2.20; Al -1.96 -0.69 -2.20; Al 0.98 -2.77 -4.30; Al -0.98 2.77 -4.30; Al 1.96 0.69 -6.40; Al -1.96 -0.69 -6.40"}}], "run_times": ["rev-vdW-DF2 single points on a crystal at several volumes in VASP, 3 runs (1 to 2 atoms): 359 to 419 s each on 16 vCPUs (AMD EPYC).", "RPBE single points on a crystal at several volumes in VASP, 3 runs (1 to 2 atoms): 19 to 35 s each on 16 vCPUs (AMD EPYC).", "BEEF-vdW single points on a crystal at several volumes in VASP, 3 runs (1 to 2 atoms): 226 to 402 s each on 16 vCPUs (AMD EPYC, Intel Xeon).", "r²SCAN+rVV10 single points on a crystal at several volumes in VASP, 3 runs (1 to 2 atoms): 80 to 111 s each on 16 vCPUs (AMD EPYC).", "a search with the learned potential PET-MAD, 4 runs (72 atoms): 35 to 72 s each on 16 vCPUs (AMD EPYC, Intel Xeon).", "rev-vdW-DF2 relaxation of a slab in VASP, with the learned potential PET-MAD choosing the steps, 5 runs (72 atoms): 824 to 1,471 s each on 16 vCPUs (AMD EPYC, Intel Xeon).", "rev-vdW-DF2 single point on a slab in VASP, with Bader's charges by critic2, 4 runs (72 atoms): 408 to 851 s each on 16 vCPUs (AMD EPYC, Intel Xeon).", "RPBE, BEEF-vdW and r²SCAN+rVV10 single points on a slab in VASP, 4 runs (72 atoms): 3,312 to 6,806 s each on 16 vCPUs (AMD EPYC).", "rev-vdW-DF2 test for spin in VASP, 4 runs (72 atoms): 4,163 to 9,857 s each on 16 vCPUs (AMD EPYC, Intel Xeon)."]}